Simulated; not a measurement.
{"formula": "Rb3Ta2NCl10", "space_group": "I4/mmm", "property": "refractive index and optical absorption", "method": {"name": "r²SCAN+rVV10 by independent particles, moved to HSE06's gap, without excitons, local fields, phonons or spin–orbit coupling", "program": "dft", "known_error": "In our tests on 54 crystals with direct gaps over 1.2 eV, it missed the refractive index measured below the gap by 3% on average, while Abbe numbers were about a quarter too high, and absorption near the edge was often only half the measured."}, "notes": ["The onsets share the error of HSE06's gap. We have no test on such crystals, and in our tests on other compounds of early transition metals HSE06 was usually wider than the measured gap, mostly an edge of absorption, by 0.4 to 1.0 eV.", "Coordinates of k are in the reciprocal axes of the conventional cell.", "The remaining notes are on the crystal's structure and ground state.", "The gap of a halide in r²SCAN+rVV10 is typically 25 to 35% too narrow, by our tests."], "caution": "Some of these results are doubtful; see the notes after them.", "values": {"refractive_index_at_long_wavelengths": 1.86, "electronic_permittivity": 3.46, "refractive_index_at_589_nm": 1.93, "refractive_index_at_589_nm_by_polarisation": {"across c": 1.88, "along c": 2.02}, "birefringence_at_long_wavelengths": 0.108, "birefringence_at_589_nm": 0.146, "abbe_number": 17, "onset_of_direct_absorption_at_1_per_μm_eV": 4.1, "onset_above_band_gap_eV": 0.19, "onset_of_direct_absorption_at_10_per_μm_eV": 4.13, "direct_absorption_at_589_nm_per_μm": 0, "efficiency_of_an_ideal_solar_cell_0.5_μm_thick_by_direct_absorption_percent": 0.0}, "structure": {"cell": {"a": 7.03, "c": 18.163}, "sites": [["Rb", "2a", 0, 0, 0], ["Rb", "4d", 0, 0.5, 0.25], ["Ta", "4e", 0, 0, 0.3979], ["N", "2b", 0, 0, 0.5], ["Cl", "4e", 0, 0, 0.2563], ["Cl", "16m", 0.2393, 0.2393, 0.3869]], "relaxed_in": "r²SCAN+rVV10", "starting_structure": "a calculated one, made by putting other elements into a structure from the Materials Project or the Crystallography Open Database and relaxing it with the learned potential PET-OMat"}, "ground_state": {"method": "r²SCAN+rVV10", "program": "dft", "energy_above_hull_meV_per_atom": 0, "magnetic_order": "none"}, "notes_on_the_results": {"notes": ["Every transition is moved up by 0.89 eV, which makes the least direct gap 3.91 eV, as in HSE06. That is also its band gap.", "The transition across r²SCAN+rVV10's least direct gap, at the zone-boundary point k = (0, 0, 1), is forbidden or nearly so: its Kane energy 2|p|²/m is under 0.01 eV. The first transition at that point whose mean Kane energy is 1 eV or more lies 0.86 eV higher.", "Some polarisation reaches 1 per μm at 4.09 eV, and at 4.17 eV all of them do, a spread of 0.09 eV. By axis, it is first reached at 4.17 eV across c and 4.09 eV along c.", "Up to 11 eV, the mean ε₂, smoothed by 0.1 eV, has 6 peaks, of which the lowest in energy and the most prominent are 4.4 at 4.3 eV, 4.6 at 5.0 eV, 1.6 at 6.9 eV and 3.1 at 7.9 eV.", "Spin–orbit coupling, which is left out, narrows the least direct gap by 0.09 eV, and may move the onsets by as much."]}, "run_times": {"this_property": ["HSE06 single point with band energies (16 atoms, 16 k-points, bands at 4 k-points): 58 s on 16 vCPUs (Intel Xeon).", "r²SCAN+rVV10 single point with independent-particle optics (16 atoms, 36 k-points, 18-point k-mesh for the optics, 154 bands, k·p interpolation between the k-points): 73 s on 4 vCPUs (Intel Xeon).", "r²SCAN+rVV10 single point with independent-particle optics (16 atoms, 36 k-points, 1 k-point for the optics, 45 empty bands): 58 s on 4 vCPUs (Intel Xeon).", "Together these used 24 vCPU-minutes."]}}